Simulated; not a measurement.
{"formula": "GdAgSe2", "space_group": "I4_1md", "property": "surface energy and band edges", "of": {"face": "(1 0 3)", "terminations": ["Se, with Ag at 0.14 Å and Ag at 0.96 Å beneath it as cut", "Se, with Se at 1.41 Å beneath it as cut"]}, "method": {"name": "r²SCAN+rVV10 on a slab", "program": "dft"}, "notes": ["The cut isn't flat, but goes round some atoms.", "The slab's two sides differ, so its energy and stress are their means, and any pair of numbers is in the order of the terminations.", "The slab is bare and stoichiometric. A learned potential (PET-OMat, with Tb for Gd) chose its cut.", "The remaining notes are on the crystal's structure and ground state.", "r²SCAN+rVV10 can choose the wrong magnetic order, or give one to a crystal that really has none."], "caution": "Some of these results are doubtful; see the notes after them.", "structure": {"cell": {"a": 5.7, "c": 12.107}, "sites": [["Ag", "4a", 0, 0, 0], ["Gd", "4a", 0, 0, 0.4749], ["Se", "4a", 0, 0, 0.2359], ["Se", "4a", 0, 0, 0.712]], "relaxed_in": "r²SCAN+rVV10", "starting_structure": "a calculated one from the Materials Project", "slab": {"atoms": 96, "thickness_A": 19.8, "surface_cell": {"a": 10.86, "b": 11.4, "gamma": 105.2}}}, "values": {"mean_surface_energy_J_per_m2": null, "ionisation_energy_eV": null, "electron_affinity_eV": null}, "ground_state": {"method": "r²SCAN+rVV10", "program": "dft", "energy_above_hull_meV_per_atom": 38, "magnetic_order": "antiferromagnetic"}, "notes_on_the_results": {"notes": ["As cut, the slab has an electric field inside, from a polar cut or from charge that passes between its sides, and it wasn't relaxed. Another termination of this face needn't have one. Such a field tilts a slab's levels, and makes its energy depend on its thickness. So its figures are unreliable, and none is given as a value.", "The cut breaks 8.4 Ag–Se (2.86 to 2.89 Å) and 6.7 Gd–Se (2.85 to 2.89 Å) bonds per nm², besides 5.0 Ag–Se (3.49 Å) contacts, for the two new faces together.", "The remaining notes are on the crystal's structure and ground state.", "The crystal lies 38 meV per atom above another structure of this formula, one from Alexandria in space group P-42_1m.", "At its size, the gap in r²SCAN+rVV10 is typically 20 to 40% too narrow, by our tests, and can be under half the real one."], "on_the_method": {"known_error": "None applies, since it gives no value."}}, "run_times": {"this_property": ["The learned potential PET-OMat, first guess at the structure, which DFT may not use (16 atoms): 7 s on 4 vCPUs (AMD EPYC).", "The learned potential PET-OMat, screening and relaxations of candidate slabs, 5 runs (at most 96 atoms): from 29 s (1 face) to 8.3 min (12 faces) on 16 vCPUs (AMD EPYC), summing to 15 min.", "r²SCAN+rVV10 single point, 15 runs (spin-polarised): from 12 s (16 atoms, 96 k-points) to 15 min (96 atoms, 9 k-points, cell with vacuum) on 16 vCPUs, summing to 66 min.", "r²SCAN+rVV10 single point, 2 runs (96 atoms, 25 k-points, spin-polarised, cell with vacuum): 9.6 to 22 min each on 32 vCPUs (Intel Xeon).", "r²SCAN+rVV10 relaxation in a fixed cell, 4 runs (spin-polarised, cell with vacuum): from 4.8 min (48 atoms, 16 k-points, 10 steps) to 18 min (96 atoms, 4 k-points, 9 steps) on 16 vCPUs, summing to 34 min.", "r²SCAN+rVV10 single point with band energies, 4 runs (spin-polarised): from 18 s (16 atoms, 3×3×3 k-mesh, bands at 1 k-point) to 36 min (96 atoms, 9 k-points, bands at 14 k-points, cell with vacuum) on 16 vCPUs (Intel Xeon), summing to 43 min.", "HSE06 single point with band energies (16 atoms, 3×3×3 k-mesh, bands at 2 k-points, spin-polarised): 2.4 min on 16 vCPUs (Intel Xeon).", "PBEsol+U single point (16 atoms, 8 k-points, spin-polarised): 11 s on 4 vCPUs (AMD EPYC).", "HSE06 single point (16 atoms, 3×3×3 k-mesh, spin-polarised): 6.1 min on 16 vCPUs (AMD EPYC).", "HSE06 single point (64 atoms, 4 k-points, spin-polarised, cell with vacuum): 7.3 min on 16 vCPUs (AMD EPYC).", "Together these used 63 vCPU-hours.", "These runs were for 5 cuts of its faces together."]}}